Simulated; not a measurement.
{"material": "amorphous SiO₂/largely crystalline HfO₂ with an oxide layer of 50% B and 50% Zr", "family": "dipole layers between amorphous silica and largely crystalline hafnia", "design": {"dopant": "B", "codopant": "Zr", "share": 50}, "added_cations_1e14_per_cm2": {"B": 3.63, "Zr": 3.63}, "method": "Learned potentials made this structure. NEP89 quenched the two films, and PET-MAD relaxed them, and then, with every mass set to 25 u, melted the middle of the stack at 5000 K, held it at 3200 K for 4.5 ps, cooled it to 1400 K in 9 ps and then to 100 K, and relaxed it. r²SCAN at 500 eV (PAW, Γ point, dipole correction) then relaxed it for up to 12 steps, towards 0.12 eV/Å. Atoms tagged 0 stayed where the potentials put them, and those tagged 2 moved as one body. The undoped stacks' and crystalline oxides' values were calculated beforehand in the DFT code, with the same PAW files. A threshold shift is the vacuum step of a blank, which is the same stack with a layer of HfO₂, less this stack's.", "check_against_measurements": "This method missed its check: for six elements, differences between mean shifts were 0.32 V off, where 0.25 was allowed and predicting no change gives 0.44. That supports a large change's direction, and not its size. The other quantities are unchecked. No measured shift was compared for B. No measured shift was compared for Zr.", "limits": "There is no silicon channel, gate metal or fixed charge, and the layer was put at the interface by hand. The potentials have no explicit long-range electrostatics. PET-MAD's energies favour large dipoles more than r²SCAN's do, so it probably exaggerates differences between layers. The slab's free faces can set its gap. The melt's height is fixed by an assumed volume for each oxide, which the added thickness mostly repeats.", "note": "This is one small glass. Its step scatters from glass to glass by 0.6 to 1.2 V, depending on the layer, so only the mean of many is a prediction. A state's shares are as the DFT code divides it among the atoms, and another division would give other shares.", "zero_of_the_shifts": "The blank only adds HfO₂ to HfO₂, which should shift nothing, yet its vacuum step lies 0.26 ± 0.05 V from that of the stack with no layer, for an unknown cause. So the zero of these shifts is unsure by about that much, and those from the blank were mostly more negative than the measured ones. This layer's mean shift is negative from the blank and positive from the stack with no layer, so the calculation doesn't show which way it moves a threshold.", "threshold_shift_of_all_cells_V": {"mean": -0.126, "standard_error": 0.064, "cells": 127, "mean_from_the_stack_with_no_layer": 0.138}, "r2SCAN": {"vacuum_step_hafnia_less_silica_eV": -0.52, "slab_gap_eV": 3.742, "highest_filled_state_shares": {"Si": 0.0, "O": 0.96, "Hf": 0.04, "B": 0.0, "Zr": 0.0}, "lowest_empty_state_shares": {"Si": 0.02, "O": 0.43, "Hf": 0.2, "B": 0.01, "Zr": 0.35}, "threshold_shift_V": -0.441, "largest_force_left_eV_per_angstrom": 0.117, "dopants": {"B": {"effective_coordination_number": 2.96, "oxygen_bond_angstrom": 1.371, "share_of_its_oxygens_on_Si": 0.55, "share_of_its_oxygens_on_Hf": 0.18}, "Zr": {"effective_coordination_number": 5.07, "oxygen_bond_angstrom": 2.059, "share_of_its_oxygens_on_Si": 0.45, "share_of_its_oxygens_on_Hf": 0.55}}, "Si_O_Si_bridges": 39, "oxygens_on_one_Si": 19, "O_O_bonds": 0}, "structure_from_the_learned_potentials": {"cell_angstrom": [10.5, 10.5, 29.0], "elements": "Si O Si O O Si Si O Si O O O O Si O Si O O O O Si O Si O O Si Si Si O O O O Si O O Si O O O Si O O O Si O Si O O O O O O O Si Si O O O O O O O Si Si Si O Si O O Si O O Hf Hf Hf Hf Hf O O O Hf Hf O Hf Hf O O O O O O Hf O O O O O O Hf Hf O Hf O O O O O O Hf O O O Hf O Hf O Hf Hf O O O O O Hf O Hf O O O O O Hf Hf O Hf Hf O O O O O O O O B O O O Zr O Zr O Zr Zr O O O O B B O O O O O B", "tags": "1111001010010000000001011110000101010010101000101011001100011111111100112221222221112211211212121111121211121212221211212212121212211221211121221111111111111111111111", "positions_angstrom": [[7.477, 4.89, 9.089], [1.498, 10.493, 13.681], [1.037, 0.975, 12.426], [9.699, 10.428, 18.292], [0.617, 8.298, 5.798], [5.634, 7.336, 8.479], [3.596, 5.421, 15.751], [6.863, 6.361, 8.928], [10.246, 7.538, 11.117], [8.092, 10.269, 7.874], [0.619, 5.64, 5.934], [4.998, 7.826, 9.85], [3.835, 1.949, 5.308], [0.667, 4.243, 6.764], [4.625, 6.351, 7.653], [8.202, 0.136, 6.28], [4.425, 3.103, 7.549], [7.179, 9.641, 5.468], [0.771, 4.534, 8.362], [8.822, 2.155, 8.508], [4.677, 1.736, 8.388], [6.571, 4.104, 10.202], [8.435, 2.931, 7.142], [2.551, 9.143, 9.449], [5.748, 3.04, 12.622], [2.881, 5.992, 12.97], [3.114, 10.405, 10.361], [1.352, 7.004, 6.394], [7.817, 1.752, 6.157], [5.42, 7.312, 5.306], [9.778, 3.491, 6.442], [10.392, 8.464, 9.804], [3.579, 0.453, 5.951], [8.262, 2.838, 11.766], [2.006, 3.444, 6.331], [4.665, 8.075, 11.409], [9.753, 10.49, 5.799], [1.272, 7.04, 8.027], [3.491, 7.04, 11.91], [5.799, 8.831, 5.873], [4.131, 9.638, 11.401], [2.869, 7.014, 5.845], [1.788, 0.468, 11.106], [7.788, 0.97, 8.923], [6.238, 1.427, 8.712], [0.658, 9.84, 6.296], [9.01, 4.886, 9.625], [2.009, 0.063, 5.741], [8.761, 7.276, 11.651], [0.725, 9.852, 7.905], [8.108, 0.539, 10.431], [7.268, 0.678, 12.87], [3.978, 0.544, 7.529], [3.627, 3.347, 6.154], [10.444, 0.156, 16.765], [9.926, 0.864, 12.353], [5.976, 8.555, 7.466], [4.214, 4.76, 5.555], [7.401, 4.099, 7.665], [2.418, 4.625, 12.244], [0.502, 8.36, 12.282], [3.868, 1.274, 9.792], [6.927, 3.758, 11.737], [0.124, 4.815, 9.834], [8.415, 1.213, 11.875], [2.758, 4.009, 15.706], [1.154, 8.569, 8.814], [0.691, 3.651, 10.843], [4.566, 9.791, 5.39], [4.319, 6.324, 6.05], [3.884, 0.186, 13.969], [0.509, 6.163, 10.656], [6.856, 4.415, 22.162], [9.444, 2.662, 23.26], [4.193, 9.664, 23.253], [8.007, 9.523, 19.344], [9.446, 9.661, 23.258], [8.297, 0.915, 23.686], [5.447, 6.162, 21.677], [2.725, 6.164, 21.873], [1.61, 4.415, 22.164], [0.272, 4.302, 18.524], [7.245, 6.005, 15.047], [8.164, 2.786, 19.705], [9.443, 6.16, 23.26], [5.487, 4.417, 23.637], [9.588, 2.622, 18.318], [0.707, 1.568, 16.288], [0.237, 7.917, 23.626], [7.306, 3.065, 14.939], [2.013, 8.246, 19.235], [1.61, 7.915, 22.157], [9.662, 4.419, 16.406], [8.295, 4.415, 23.688], [4.173, 4.253, 19.09], [0.236, 4.41, 23.634], [10.157, 9.426, 15.705], [7.533, 8.803, 14.309], [2.609, 8.405, 17.311], [8.545, 2.796, 16.476], [7.049, 5.128, 12.635], [6.859, 7.91, 22.158], [4.076, 5.637, 14.142], [2.722, 2.667, 21.877], [6.842, 10.163, 17.831], [2.851, 6.539, 16.59], [6.841, 4.265, 20.074], [0.198, 2.657, 21.678], [3.04, 2.706, 19.664], [7.977, 6.16, 21.866], [7.164, 7.831, 20.006], [5.444, 2.673, 21.677], [6.86, 0.914, 22.158], [2.722, 9.665, 21.865], [0.753, 9.729, 19.508], [5.486, 0.916, 23.625], [7.876, 9.66, 15.974], [5.116, 0.458, 17.364], [8.296, 7.907, 23.686], [7.58, 0.895, 20.08], [7.972, 2.666, 21.872], [3.046, 7.918, 23.684], [1.53, 2.499, 12.736], [4.193, 2.666, 23.263], [9.599, 7.032, 14.658], [1.607, 0.914, 22.159], [9.366, 4.514, 19.944], [3.046, 0.913, 23.684], [4.305, 9.224, 17.449], [0.195, 9.666, 21.673], [5.487, 7.915, 23.629], [7.593, 7.171, 13.231], [8.748, 6.482, 19.678], [3.046, 4.418, 23.694], [4.195, 6.165, 23.262], [8.817, 6.354, 16.425], [5.446, 9.66, 21.67], [5.076, 5.047, 16.356], [8.945, 0.891, 16.126], [1.618, 4.229, 20.0], [0.202, 6.16, 21.68], [1.824, 2.822, 17.948], [0.236, 0.91, 23.632], [7.969, 9.662, 21.876], [1.532, 3.621, 11.93], [2.491, 9.048, 15.163], [5.921, 7.811, 12.363], [6.17, 0.503, 15.573], [0.647, 8.228, 14.212], [9.657, 8.332, 19.765], [5.891, 4.59, 18.305], [4.656, 2.817, 14.886], [6.076, 4.471, 14.406], [5.609, 1.215, 13.802], [7.541, 5.826, 18.061], [3.086, 1.73, 16.251], [1.387, 10.031, 17.485], [8.294, 8.165, 17.217], [2.712, 10.117, 14.302], [1.838, 2.016, 16.869], [4.389, 1.515, 18.801], [10.181, 6.22, 18.136], [1.763, 6.578, 13.938], [7.006, 2.9, 17.843], [1.721, 0.936, 20.05], [3.502, 2.864, 15.566]]}, "structure_after_r2SCAN": {"cell_angstrom": [10.5, 10.5, 29.0], "elements": "Si O Si O O Si Si O Si O O O O Si O Si O O O O Si O Si O O Si Si Si O O O O Si O O Si O O O Si O O O Si O Si O O O O O O O Si Si O O O O O O O Si Si Si O Si O O Si O O Hf Hf Hf Hf Hf O O O Hf Hf O Hf Hf O O O O O O Hf O O O O O O Hf Hf O Hf O O O O O O Hf O O O Hf O Hf O Hf Hf O O O O O Hf O Hf O O O O O Hf Hf O Hf Hf O O O O O O O O B O O O Zr O Zr O Zr Zr O O O O B B O O O O O B", "tags": "1111001010010000000001011110000101010010101000101011001100011111111100112221222221112211211212121111121211121212221211212212121212211221211121221111111111111111111111", "positions_angstrom": [[7.474, 4.892, 9.083], [1.434, 10.522, 13.675], [1.004, 1.002, 12.418], [9.582, 10.54, 18.213], [0.617, 8.298, 5.798], [5.634, 7.336, 8.479], [3.477, 5.468, 15.703], [6.863, 6.361, 8.928], [10.186, 7.565, 11.096], [8.092, 10.269, 7.874], [0.619, 5.64, 5.934], [4.966, 7.833, 9.83], [3.835, 1.949, 5.308], [0.667, 4.243, 6.764], [4.625, 6.351, 7.653], [8.202, 0.136, 6.28], [4.425, 3.103, 7.549], [7.179, 9.641, 5.468], [0.771, 4.534, 8.362], [8.822, 2.155, 8.508], [4.677, 1.736, 8.388], [6.559, 4.104, 10.18], [8.435, 2.931, 7.142], [2.517, 9.146, 9.474], [5.704, 3.07, 12.558], [2.783, 6.047, 12.934], [3.093, 10.42, 10.361], [1.352, 7.004, 6.394], [7.817, 1.752, 6.157], [5.42, 7.312, 5.306], [9.778, 3.491, 6.442], [10.336, 8.455, 9.757], [3.579, 0.453, 5.951], [8.243, 2.859, 11.76], [2.006, 3.444, 6.331], [4.616, 8.078, 11.388], [9.753, 10.49, 5.799], [1.272, 7.04, 8.027], [3.398, 7.085, 11.865], [5.799, 8.831, 5.873], [4.124, 9.658, 11.39], [2.869, 7.014, 5.845], [1.778, 0.504, 11.107], [7.788, 0.97, 8.923], [6.238, 1.427, 8.712], [0.658, 9.84, 6.296], [9.003, 4.889, 9.612], [2.009, 0.063, 5.741], [8.704, 7.321, 11.638], [0.725, 9.852, 7.905], [8.082, 0.547, 10.437], [7.235, 0.721, 12.885], [3.978, 0.544, 7.529], [3.627, 3.347, 6.154], [10.331, 0.231, 16.686], [9.896, 0.889, 12.335], [5.976, 8.555, 7.466], [4.214, 4.76, 5.555], [7.401, 4.099, 7.665], [2.378, 4.652, 12.227], [0.454, 8.424, 12.231], [3.854, 1.282, 9.781], [6.909, 3.781, 11.72], [0.114, 4.831, 9.829], [8.381, 1.236, 11.877], [2.634, 4.063, 15.603], [1.135, 8.564, 8.817], [0.665, 3.664, 10.836], [4.566, 9.791, 5.39], [4.319, 6.324, 6.05], [3.813, 0.185, 13.96], [0.463, 6.183, 10.663], [6.718, 4.565, 22.079], [9.305, 2.812, 23.177], [4.054, 9.814, 23.17], [7.884, 9.661, 19.29], [9.307, 9.812, 23.175], [8.158, 1.065, 23.603], [5.308, 6.313, 21.594], [2.587, 6.314, 21.79], [1.471, 4.565, 22.081], [0.164, 4.428, 18.438], [7.125, 6.049, 15.014], [8.069, 2.923, 19.635], [9.304, 6.311, 23.176], [5.349, 4.568, 23.554], [9.499, 2.729, 18.253], [0.622, 1.628, 16.237], [0.098, 8.067, 23.543], [7.16, 3.11, 14.913], [1.904, 8.358, 19.243], [1.471, 8.065, 22.073], [9.532, 4.528, 16.339], [8.157, 4.565, 23.605], [4.061, 4.384, 19.033], [0.098, 4.56, 23.551], [10.03, 9.506, 15.618], [7.347, 8.84, 14.308], [2.496, 8.434, 17.319], [8.45, 2.891, 16.424], [7.043, 5.142, 12.617], [6.72, 8.06, 22.075], [3.973, 5.727, 14.106], [2.584, 2.817, 21.793], [6.701, 10.263, 17.78], [2.729, 6.568, 16.569], [6.74, 4.405, 20.0], [0.06, 2.807, 21.595], [2.92, 2.845, 19.6], [7.839, 6.311, 21.783], [7.051, 7.966, 19.924], [5.305, 2.823, 21.594], [6.721, 1.065, 22.075], [2.584, 9.816, 21.782], [0.638, 9.85, 19.442], [5.347, 1.066, 23.542], [7.74, 9.767, 15.92], [4.97, 0.544, 17.317], [8.158, 8.058, 23.603], [7.466, 1.04, 20.0], [7.833, 2.816, 21.788], [2.908, 8.068, 23.6], [1.493, 2.526, 12.734], [4.055, 2.816, 23.18], [9.46, 7.119, 14.565], [1.468, 1.064, 22.076], [9.265, 4.656, 19.847], [2.908, 1.063, 23.601], [4.161, 9.305, 17.445], [0.056, 9.816, 21.59], [5.348, 8.065, 23.546], [7.544, 7.203, 13.242], [8.641, 6.619, 19.62], [2.907, 4.568, 23.61], [4.056, 6.315, 23.179], [8.684, 6.462, 16.386], [5.307, 9.81, 21.587], [4.955, 5.056, 16.288], [8.842, 0.988, 16.044], [1.506, 4.369, 19.912], [0.063, 6.31, 21.596], [1.729, 2.939, 17.862], [0.098, 1.06, 23.549], [7.83, 9.812, 21.793], [1.501, 3.644, 11.926], [2.4, 9.046, 15.138], [5.855, 7.773, 12.339], [6.04, 0.614, 15.546], [0.548, 8.282, 14.164], [9.541, 8.462, 19.695], [5.782, 4.703, 18.257], [4.499, 2.871, 14.724], [5.963, 4.515, 14.345], [5.522, 1.248, 13.751], [7.423, 5.952, 17.992], [2.997, 1.8, 16.191], [1.257, 10.044, 17.406], [8.183, 8.281, 17.152], [2.642, 10.119, 14.292], [1.747, 2.102, 16.811], [4.266, 1.657, 18.711], [10.076, 6.359, 18.046], [1.628, 6.602, 13.879], [6.924, 3.033, 17.785], [1.593, 1.074, 19.965], [3.379, 2.917, 15.459]]}, "run_times": ["melt and quench of 2 cells with the learned potential PET-MAD, 64 runs (166 atoms): 2,030 to 6,661 s each on 4 vCPUs (AMD EPYC, Intel Xeon).", "r²SCAN relaxation, 127 runs (166 atoms): 93 to 760 s each on 16 vCPUs (AMD EPYC, Intel Xeon).", "HSE06 single point, 4 runs (166 atoms): 392 to 608 s each on 16 vCPUs (AMD EPYC)."]}